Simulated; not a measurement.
{"formula": "BaScSn", "space_group": "P4/nmm", "property": "a calculation that gave no result", "of": {"calculation": "magnetocrystalline anisotropy", "settings": {"functional": "r2SCAN", "self-consistent": false}}, "method": {"name": "magnetocrystalline anisotropy, for the crystal as relaxed in r²SCAN", "program": "dft"}, "notes": ["The remaining notes are on the crystal's structure and ground state.", "r²SCAN can give a metal moments that are too large, or that the real one lacks, and can choose the wrong order."], "structure": {"origin_choice": 2, "cell": {"a": 4.856, "c": 8.777}, "sites": [["Ba", "2c", 0.25, 0.25, 0.3446], ["Sc", "2a", 0.75, 0.25, 0], ["Sn", "2c", 0.25, 0.25, 0.7903]], "relaxed_in": "r²SCAN", "starting_structure": "a calculated one from the Alexandria database"}, "ground_state": {"method": "r²SCAN", "program": "dft", "energy_above_hull_meV_per_atom": 17, "magnetic_order": "antiferromagnetic"}, "notes_on_the_results": {"notes": ["The anisotropy is not settled, since the spins' response to spin–orbit coupling could not be solved."]}, "run_times": {"this_calculation": ["r²SCAN single point with force-theorem magnetic anisotropy, stopped by an error (12 atoms, 128 k-points, spin-polarised): 75 s on 16 vCPUs (AMD EPYC)."]}}